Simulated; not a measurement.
{"material": "amorphous Sn₆₅In₂₉W₆ oxide", "nominal_atomic_percent": {"In": 9.95, "O": 65.69, "Sn": 22.3, "W": 2.06}, "how_its_cells_were_made": "The learned potential PET-MAD-S 1.6 cooled 6 melts of about 100 atoms (starting temperature 3600 to 4000 K) at 79 to 89 K/ps, with its pressure corrected to DFT's, to 45% of their starting temperature, and then to 300 K in a few ps. VASP, in r²SCAN+rVV10 without spin, then relaxed each glass's atoms and volume at 0 K. Springs kept the hot anions from pairing. So fast a quench leaves more disorder than a real glass has, and the composition may really crystallise or unmix.", "cell": "Number 2 of 6. One cell's values scatter about the glass's.", "atoms_in_the_cell": {"In": 10, "O": 65, "Sn": 22, "W": 2}, "structure": {"method": "A learned potential's quench, last relaxed in r²SCAN+rVV10 by our DFT code.", "cubic_cell_side_angstrom": 10.853, "positions_angstrom": {"In": [[0.78, 9.31, 5.64], [3.15, 3.6, 7.79], [1.38, 3.6, 3.12], [10.21, 10.58, 2.81], [5.04, 6.83, 0.08], [7.84, 8.07, 5.54], [4.67, 2.12, 10.85], [7.7, 0.95, 0.66], [10.01, 5.26, 5.22], [10.12, 5.89, 0.22]], "O": [[3.92, 7.49, 6.6], [5.82, 1.15, 1.63], [0.66, 8.7, 3.59], [2.53, 5.57, 7.34], [8.87, 4.21, 0.72], [3.71, 3.3, 1.51], [2.8, 1.0, 10.26], [10.57, 5.53, 7.23], [8.72, 8.91, 3.51], [0.78, 4.76, 9.92], [7.9, 10.8, 9.58], [8.75, 1.39, 2.53], [1.3, 8.1, 7.33], [6.71, 3.92, 2.66], [5.18, 5.61, 4.59], [6.82, 6.74, 7.11], [1.7, 5.43, 1.89], [9.9, 7.97, 6.0], [1.64, 1.78, 4.25], [8.99, 5.6, 9.23], [0.44, 10.39, 9.48], [6.97, 2.96, 5.39], [9.1, 2.83, 8.82], [8.06, 5.84, 4.99], [9.45, 0.81, 7.09], [7.27, 4.06, 7.74], [1.29, 0.12, 6.98], [5.98, 8.31, 9.56], [1.01, 6.1, 4.56], [4.68, 5.71, 1.87], [10.18, 3.99, 3.49], [3.08, 7.22, 3.76], [2.99, 4.38, 4.16], [4.72, 8.32, 1.5], [3.45, 10.71, 2.27], [4.48, 2.32, 4.16], [5.06, 0.21, 5.13], [4.79, 3.97, 6.56], [6.37, 5.61, 9.94], [6.64, 9.4, 6.78], [1.88, 7.95, 1.37], [7.13, 9.66, 1.3], [2.6, 9.05, 9.6], [10.33, 6.74, 2.22], [1.15, 3.06, 1.12], [1.29, 3.23, 6.83], [0.99, 10.74, 1.4], [7.05, 7.11, 2.48], [10.52, 0.09, 4.8], [5.85, 8.4, 4.5], [4.28, 9.91, 7.81], [9.86, 9.2, 1.17], [3.63, 3.63, 9.77], [6.7, 2.56, 10.45], [8.8, 8.42, 8.47], [6.49, 1.25, 7.52], [2.84, 9.78, 5.08], [0.63, 2.03, 9.04], [9.78, 3.16, 6.06], [9.74, 1.25, 0.11], [3.64, 1.61, 7.39], [0.27, 7.42, 9.89], [8.41, 7.28, 0.27], [5.19, 0.05, 10.19], [3.24, 6.31, 10.06]], "Sn": [[0.36, 1.61, 5.94], [6.24, 10.21, 8.59], [2.65, 0.06, 8.48], [9.7, 0.67, 9.05], [7.71, 4.09, 9.79], [7.47, 7.08, 9.02], [5.08, 7.17, 3.17], [8.55, 3.38, 2.54], [4.78, 4.0, 3.08], [2.84, 7.38, 8.38], [2.47, 4.55, 0.26], [8.12, 2.37, 6.96], [0.94, 1.41, 0.12], [0.85, 9.08, 0.07], [4.72, 9.26, 5.94], [3.33, 0.62, 4.03], [6.54, 5.02, 6.1], [5.23, 1.99, 6.08], [10.84, 3.85, 8.3], [3.03, 5.95, 5.39], [5.05, 10.23, 1.24], [10.37, 7.39, 7.94]], "W": [[8.23, 8.31, 1.81], [1.18, 7.15, 2.84]]}}, "density": {"method": "The volume that VASP's r²SCAN+rVV10 gave after the learned potential's quench.", "known_error": "It was 4% from the measured density (root mean square) in 45 oxide glasses and dense films.", "g_per_cm3": 6.71}, "thermal_conductivity": {"method": "Calculated by the harmonic theory of Allen and Feldman, in r²SCAN+rVV10 without spin, by our plane-wave PAW DFT code. That relaxed the cell's atoms again at its volume, to 0.003 eV/Å, and found its force constants by perturbation theory, at 500 eV and Γ. They were interpolated to 4×4×4 wavevectors, with the long-ranged forces of the Born charges. A mode's diffusivity sums its couplings to the others by the heat flux, and we gave that sum's delta function a Gaussian's standard deviation of 1.1 meV, which is four spacings of the lower half of the modes. The modes have Bose–Einstein statistics, and the structure is frozen at every temperature. Anharmonicity, the long free paths of sound waves, any electrons' heat and a film's interfaces are left out.", "known_error": "It usually reads low, and it failed its check on films. For about 55 bulk oxide glasses at room temperature, it gave a median 0.8 of the measured value, and 0.65 to 1.1 for eight in ten. About a quarter of those were measured as diffusivities, which we multiplied by our own heat capacities. For 19 oxide and nitride films the median was 0.8 too, but that range was 0.5 to 1.6, and it predicted the changes between one laboratory's films no better than assuming none. In–Zn and In–Ga–Zn oxides read 0.45 to 0.75, and no oxide of Hf or Zr could be checked. Other temperatures are nearly unchecked, and the cold values can be much lower still, as Si₃N₄'s was at 100 K.", "at_300_k_w_per_m_k": 0.79, "along_x_y_and_z_at_300_k_w_per_m_k": [0.797, 0.808, 0.766], "by_temperature_w_per_m_k": {"100 K": 0.432, "150 K": 0.574, "200 K": 0.672, "250 K": 0.742, "300 K": 0.79, "400 K": 0.85, "500 K": 0.883, "600 K": 0.903}}, "dielectric_response": {"method": "Perturbation theory in r²SCAN+rVV10 by our DFT code, on a shifted 2×2×2 mesh, with the ions' part from the harmonic modes at Γ. One soft mode can dominate that part in a cell.", "known_error": "These weren't themselves checked against measurements. In 356 oxide cells both constants were a median 2% above those of a method in VASP, whose static constant erred by about 25% against measured oxides. That one was 1.6 to 1.8 times too high for five of nine films with much La or Zr, and only 0.4 to 0.6 of the four highest measured constants, those of Nb₂O₅, SrTa₂O₆, LaLuO₃ and a bismuth borate.", "electronic_dielectric_constant": 4.41, "static_dielectric_constant": 15.5, "mean_born_charges_e": {"In": 3.43, "O": -2.12, "Sn": 4.13, "W": 6.44}}, "run_times": ["r²SCAN+rVV10 relaxation, perturbation theory with a field and Allen–Feldman sums in our DFT code (99 atoms): 739 s on 16 vCPUs (AMD EPYC)."]}